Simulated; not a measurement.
{"formula": "CaLaMgAl2Si3O12(OH)", "space_group": "P2_1/m", "property": "effective masses", "method": {"name": "r²SCAN without spin–orbit coupling or phonons, as the bare bands' conductivity masses, averaged over each edge's carriers at 300 K", "program": "The DFT code and BoltzTraP2 26.3.1"}, "notes": ["A carrier's mass is the harmonic mean over directions.", "The distance to the next band is the least at one k-point, among the states within 0.1 eV of the edge.", "A density-of-states mass gives the effective density of states at 300 K, and can lie under the conductivity mass where a band isn't parabolic.", "Values are capped at 50 mₑ. A heavier mass is only rough, and the interpolation's noise can make it far too light.", "Coordinates of k are in the reciprocal axes of the conventional cell.", "The remaining notes are on the crystal's structure and ground state.", "The gap in r²SCAN is typically 20 to 30% too narrow, by our tests."], "caution": "Some of these results are doubtful; see the notes after them.", "values": {"electron_mass_mₑ": "over 50", "electron_masses_by_direction_mₑ": {"along b": "over 50", "along a": "over 50", "normal to the ab plane": "over 50"}, "electron_density_of_states_mass_mₑ": 28, "effective_density_of_conduction_states_at_300_K_per_cm3": 3.8e+21, "conduction_bottom_at": "zone-boundary point k = (0.5, 0, 0)", "distance_to_the_next_conduction_band_eV": 0.0, "hole_mass_mₑ": 15, "hole_masses_by_direction_mₑ": {"along b": 7.2, "at 12° from a": 23, "at 12° from the normal to the ab plane": "over 50"}, "hole_density_of_states_mass_mₑ": 14, "effective_density_of_valence_states_at_300_K_per_cm3": 1.3e+21, "valence_top_at": "zone-boundary point k = (0.5, 0.5, −0.5)", "distance_to_the_next_valence_band_eV": 0.0}, "structure": {"cell": {"a": 8.921, "b": 5.667, "c": 10.113, "beta": 114.45}, "sites": [["Ca", "2e", 0.2368, 0.25, 0.348], ["La", "2e", 0.4071, 0.25, 0.0741], ["Mg", "2e", 0.2922, 0.25, 0.711], ["Al", "2a", 0, 0, 0], ["Al", "2c", 0, 0, 0.5], ["H", "2e", 0.0552, 0.25, 0.8183], ["Si", "2e", 0.6643, 0.25, 0.4612], ["Si", "2e", 0.6846, 0.25, 0.7821], ["Si", "2e", 0.8178, 0.25, 0.1815], ["O", "2e", 0.0465, 0.25, 0.6253], ["O", "2e", 0.079, 0.25, 0.9226], ["O", "2e", 0.4884, 0.25, 0.3259], ["O", "2e", 0.535, 0.25, 0.8295], ["O", "2e", 0.6233, 0.25, 0.6058], ["O", "2e", 0.9367, 0.25, 0.0926], ["O", "2e", 0.9565, 0.25, 0.3519], ["O", "4f", 0.2058, 0.5114, 0.1567], ["O", "4f", 0.2347, 0.5071, 0.5352], ["O", "4f", 0.3058, 0.5246, 0.8588]], "relaxed_in": "r²SCAN", "starting_structure": "a calculated one from the Materials Project"}, "ground_state": {"method": "r²SCAN", "program": "dft", "energy_above_hull_meV_per_atom": 0, "magnetic_order": "none"}, "notes_on_the_results": {"notes": ["Electrons, whose edge lies at the zone-boundary point k = (0.5, 0, 0): 96 mₑ along b, 1300 along a and 5000 normal to the ab plane, with a harmonic mean of 260. Their density-of-states mass, with all bands and valleys, is 28.5 mₑ. At the edge's own wavevector, the next band lies 0.05 eV higher. Among the states within 0.1 eV of the edge, that vertical distance falls to zero.", "Holes, whose edge lies at the zone-boundary point k = (0.5, 0.5, −0.5): 7.19 mₑ along b, 22.7 at 12° from a and 57 at 12° from the normal to the ab plane, with a harmonic mean of 15.0. Their density-of-states mass, with all bands and valleys, is 13.7 mₑ. Two bands meet at the edge.", "HSE06 puts the conduction bottom at Γ, so the electrons' masses may differ from these."], "on_the_method": {"known_error": "We have no test on bands as narrow as its electrons' and holes', whose masses depend strongly on the functional, and whose real carriers often hop as small polarons."}}, "run_times": {"this_property": ["r²SCAN single point with band energies, 5 runs (44 atoms, 24 k-points): from 10 s (bands at 2 k-points) to 89 s (bands at 320 k-points) on 16 vCPUs (AMD EPYC), summing to 4.2 min.", "BoltzTraP2, band interpolation and Boltzmann transport (44 atoms, 20 bands, 140 irreducible k-points): 5 s on 4 vCPUs (AMD EPYC).", "Together these used 67 vCPU-minutes."]}}